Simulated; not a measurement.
{"formula": "Co2Ni5Pt", "space_group": "Pbam", "property": "band gap", "method": {"name": "HSE06, without phonons or spin–orbit coupling", "program": "dft", "known_error": "In our tests HSE06 closed several narrow gaps, of up to 0.3 eV, and an optical one of 0.75 eV. A zero can also be false where the real crystal has a lower symmetry."}, "notes": ["The remaining notes are on the crystal's structure and ground state.", "r²SCAN puts the magnetic metals Cr, Fe and Co too low in energy beside many of their compounds, so one that has been made can seem unstable, most of all where that element is among its competing phases.", "r²SCAN can give a metal moments that are too large, or that the real one lacks, and can choose the wrong order."], "structure": {"cell": {"a": 5.056, "b": 10.095, "c": 3.549}, "sites": [["Co", "4g", 0.2441, 0.1297, 0], ["Ni", "2b", 0, 0, 0.5], ["Ni", "4g", 0.2406, 0.8714, 0], ["Ni", "4h", 0.0043, 0.2472, 0.5], ["Pt", "2d", 0, 0.5, 0.5]], "relaxed_in": "r²SCAN", "starting_structure": "a calculated one from the Alexandria database"}, "values": {"band_gap_eV": 0.0}, "ground_state": {"method": "r²SCAN", "program": "dft", "energy_above_hull_meV_per_atom": 31, "band_gap_eV": 0.0, "band_gap_with_spin_orbit_eV": 0.0, "magnetic_order": "ferromagnetic"}, "notes_on_the_results": {"notes": ["Neither spin has a gap at the Fermi level in HSE06.", "HSE06's result is from a start with a U on the d or f orbitals (but none in the result), which ends 24 meV per atom below the usual start, with no atom moved."]}, "run_times": {"this_property": ["HSE06 single point with band energies, 2 runs (16 atoms, 108 k-points, bands at 16 k-points, spin-polarised): 2.0 to 2.8 min each on 16 vCPUs (AMD EPYC).", "HSE06 single point (16 atoms, 108 k-points, spin-polarised): 5.0 min on 16 vCPUs (Intel Xeon).", "Together these used 2.6 vCPU-hours."]}}